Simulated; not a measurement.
{"material": "amorphous Ti₃₀Mg₂₈Zr₂₃N₁₉", "nominal_atomic_percent": {"Mg": 28.0, "N": 19.0, "Ti": 30.0, "Zr": 23.0}, "how_its_cells_were_made": "The learned potential PET-MAD-S 1.6 cooled 6 melts of about 100 atoms (starting temperature 2900 to 3400 K) at 64 to 580 K/ps, with its pressure corrected to DFT's, to 45% of their starting temperature, and then to 300 K in a few ps. VASP, in r²SCAN at one k-point, without spin, then relaxed each glass's atoms and volume at 0 K. Springs keep nitrogen atoms from pairing while a cell is hot, so a real melt might lose that nitrogen as gas. So fast a quench leaves more disorder than a real glass has, and the composition may really crystallise or unmix.", "cell": "Number 2 of 6. One cell's values scatter about the glass's.", "atoms_in_the_cell": {"Mg": 29, "N": 20, "Ti": 31, "Zr": 24}, "structure": {"method": "A learned potential's quench, relaxed in r²SCAN by VASP.", "cubic_cell_side_angstrom": 12.268, "positions_angstrom": {"Mg": [[11.07, 7.35, 0.11], [0.43, 2.72, 4.0], [1.31, 4.58, 7.21], [11.38, 5.06, 10.52], [1.34, 7.22, 11.28], [4.85, 0.89, 8.39], [11.56, 9.09, 4.41], [5.94, 7.3, 0.2], [8.73, 9.26, 0.24], [9.18, 7.13, 9.75], [4.76, 12.0, 5.7], [11.84, 4.3, 1.38], [9.88, 7.39, 2.67], [8.5, 9.75, 5.4], [3.14, 5.12, 10.46], [5.25, 3.75, 8.55], [3.49, 2.69, 6.02], [2.26, 10.73, 5.94], [11.37, 9.34, 10.23], [6.34, 6.11, 9.86], [10.1, 7.96, 6.73], [12.12, 10.02, 7.3], [10.26, 5.24, 7.55], [0.16, 2.48, 11.11], [6.9, 9.17, 10.09], [5.64, 4.26, 12.05], [2.34, 11.72, 8.62], [11.57, 0.01, 9.11], [0.69, 1.12, 6.54]], "N": [[7.48, 10.24, 1.89], [3.74, 6.75, 5.2], [2.82, 1.14, 1.06], [1.77, 6.75, 7.42], [4.12, 9.76, 1.99], [6.4, 7.22, 4.18], [9.66, 3.41, 1.25], [11.17, 11.75, 2.1], [3.15, 4.31, 8.51], [1.01, 11.57, 12.13], [8.41, 0.89, 6.43], [1.57, 11.47, 2.67], [9.24, 4.74, 5.32], [8.82, 2.5, 3.72], [8.27, 1.68, 10.2], [0.95, 6.44, 4.12], [10.93, 1.33, 7.41], [6.45, 0.75, 2.63], [3.22, 9.92, 9.52], [6.31, 12.03, 11.78]], "Ti": [[9.63, 10.69, 2.71], [6.49, 1.71, 10.95], [2.26, 8.58, 8.43], [5.37, 11.13, 3.01], [9.03, 1.28, 8.43], [3.07, 8.57, 0.73], [4.1, 8.22, 10.36], [2.56, 9.92, 3.32], [5.73, 10.12, 0.7], [2.32, 0.71, 11.36], [9.54, 4.4, 3.13], [1.12, 7.16, 2.3], [4.89, 4.1, 2.51], [2.39, 2.66, 9.02], [10.15, 11.99, 6.34], [11.45, 2.89, 8.41], [7.71, 4.7, 6.96], [4.77, 9.63, 8.12], [6.81, 2.12, 6.59], [1.79, 10.18, 10.96], [5.31, 1.88, 3.88], [2.92, 11.28, 1.05], [7.2, 8.74, 3.08], [8.27, 6.48, 4.94], [8.04, 11.87, 10.46], [3.37, 5.93, 1.11], [7.37, 3.7, 4.48], [2.85, 0.81, 3.26], [12.26, 11.82, 3.91], [9.27, 10.16, 8.47], [9.51, 2.14, 11.8]], "Zr": [[8.42, 3.82, 9.66], [0.27, 9.99, 1.41], [7.09, 7.68, 7.46], [7.82, 12.15, 1.07], [7.91, 0.59, 4.28], [2.54, 3.26, 0.98], [8.84, 5.07, 0.19], [4.43, 7.65, 3.05], [2.61, 5.09, 3.93], [10.24, 1.51, 2.42], [6.97, 5.85, 2.47], [11.51, 5.6, 4.89], [0.01, 7.07, 8.41], [1.9, 7.74, 5.49], [3.85, 6.33, 7.55], [7.47, 2.72, 1.82], [4.58, 11.27, 10.61], [0.64, 0.82, 1.41], [9.81, 2.66, 5.76], [10.73, 11.74, 12.13], [4.96, 0.96, 1.0], [5.49, 5.42, 5.22], [7.21, 11.47, 7.46], [5.11, 8.67, 5.49]]}}, "density": {"method": "The volume that VASP's r²SCAN gave after the learned potential's quench.", "known_error": "Against 31 measured amorphous metals it was 3% high on average, and its root-mean-square error in a change was 9%.", "g_per_cm3": 4.19}, "resistivity": {"method": "Calculated by the Kubo–Greenwood formula, in r²SCAN without spin, by our plane-wave PAW DFT code, at 500 eV on a shifted 3×3×3 mesh. The formula's delta function is broadened to a half-width of 0.1 eV at 1/e of its height. The conductivity is averaged over the axes. The structure is VASP's relaxed one, with no thermal motion, so the temperature enters only by the Fermi function. Spin–orbit coupling, localisation beyond the cell, and a real sample's impurities, voids and surfaces are left out.", "known_error": "It narrowly missed our bar on 93 measured amorphous metals with under 40% of Mn, Fe and Co. It was about 10% low on average, and the root-mean-square error of the logarithm was 26% (32% among films), against 53% for one constant. By a split made afterwards, the 71 that are based on transition metals give 21% against 28%, with 83% of clearly different pairs in the right order, where our bar is 85%. All ten that measure over 300 µΩ cm came out at 0.4 to 0.7 of that. Only one of the 93 held nitrogen, and none was a boride or phosphide of an early transition metal.", "at_300_k_microohm_cm": 225.0, "at_other_broadenings_microohm_cm": {"0.05 eV": 227.0, "0.2 eV": 227.0, "0.4 eV": 216.0}, "notes_on_the_results": {"cautions": ["The ten checked alloys that were calculated at over 200 µΩ cm came out at 0.5 to 1.4 of their measured values, and mostly too low."]}}, "density_of_states": {"method": "Our sums over the same levels, in r²SCAN without spin, by our plane-wave PAW DFT code, each broadened by exp(−x²/s²) with s = 0.15 eV, and counting both spins.", "known_error": "It wasn't checked against measurements. A measured Sommerfeld coefficient is larger than the bare one, by the electrons' coupling to vibrations and spins.", "at_the_fermi_level_per_ev_and_atom": 0.73}, "run_times": ["r²SCAN ground state and Kubo–Greenwood sums in our DFT code (104 atoms): 243 s on 16 vCPUs (AMD EPYC)."]}